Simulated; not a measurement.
{"formula": "Ca3Pd2Ag", "space_group": "Cmmm", "property": "electric field gradients and quadrupole couplings", "method": {"name": "r²SCAN", "program": "our DFT code", "known_error": "In our tests on 74 crystals, 83 quadrupole couplings of various elements lay typically 10% from the measured ones, and within 25% four times in five, though small ones can be far off."}, "notes": ["The gradients are for atoms at rest. Vzz is the tensor's principal value of largest size. A coupling is the size of eQVzz/h, for the isotope's tabulated quadrupole moment Q (Stone, IAEA, INDC(NDS)-0833, 2021). A site's number counts its element's sites in the structure's order.", "The gradient at Pd is what is left of large parts that cancel. In our repeats of gradients over 0.3 × 10²¹ V/m² that passed our other checks, our DFT code's and VASP's sizes differed by over a quarter at 3 of 36 sites of Pd and 12 of 55 of Pt."], "caution": "Some of these results are doubtful; see the notes after them.", "values": {"sites": {"Ca1": {"Vzz_1e21_V_per_m2": -0.88, "asymmetry": 0.84, "Vzz_axis": "along b", "isotope": "43Ca", "quadrupole_coupling_size_MHz": 0.869, "highest_NQR_line_MHz": 0.172}, "Ca2": {"Vzz_1e21_V_per_m2": 0.38, "asymmetry": 0.71, "Vzz_axis": "along b", "isotope": "43Ca", "quadrupole_coupling_size_MHz": 0.375, "highest_NQR_line_MHz": 0.076}, "Pd": {"Vzz_1e21_V_per_m2": 1.26, "asymmetry": 0.54, "isotope": "105Pd", "quadrupole_coupling_size_MHz": 20.0, "highest_NQR_line_MHz": 5.71}, "Ag": {"Vzz_1e21_V_per_m2": 0.87, "asymmetry": 0.35}}}, "structure": {"cell": {"a": 5.052, "b": 15.083, "c": 3.565}, "sites": [["Ca", "2a", 0, 0, 0], ["Ca", "4i", 0, 0.3264, 0], ["Pd", "4j", 0, 0.1626, 0.5], ["Ag", "2c", 0.5, 0, 0.5]], "relaxed_in": "r²SCAN", "starting_structure": "a calculated one from the Alexandria database"}, "ground_state": {"method": "r²SCAN", "program": "our DFT code", "energy_above_hull_meV_per_atom": 23, "magnetic_order": "none"}, "notes_on_the_results": {"notes": ["At Pd and Ag, a coarser mesh of k-points may change the gradient by up to a quarter, or by 0.04 × 10²¹ V/m² where it is small.", "Where the asymmetry is near 1, Vzz's sign and axis say little."]}, "run_times": {"this_property": ["Our DFT code, r²SCAN single point with electric field gradients (6 atoms, 2,880 k-points): 14 s on 16 vCPUs (AMD EPYC).", "Our DFT code, r²SCAN single point with electric field gradients (6 atoms, 1,296 k-points): 28 s on 4 vCPUs (AMD EPYC).", "Together these used 5.6 vCPU-minutes."]}}